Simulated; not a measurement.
{"formula": "Ba7In2SbN2", "space_group": "Cmmm", "property": "orbital make-up of the electronic states", "method": {"name": "r²SCAN+rVV10, with Löwdin's projections of the states", "program": "our DFT code", "known_error": "In our tests on 61 crystals, our DFT code and VASP agreed within 0.05 eV on a centre and 1 point on a share nine times in ten, but another choice of orbitals often changes a share by 10 to 60% of itself, and typically moves a centre by 0.1 eV, or by 0.3 for an early metal's d and 0.7 for a metal's p."}, "notes": ["Our DFT code projects the states on free atoms' orbitals, made orthogonal by Löwdin's method, and our own script averages over energy, so counts and shares are approximate.", "A shell's centre is the mean energy of the middle 80% of its filled states, over all its element's atoms, and its marks are the means around their 10% and 90% points. Its count includes its share of the bonds, so a formally empty shell has one too.", "What a shell has below the lowest energy that is counted, as in the 2s bands of N, O and F, is left out, so its count can be short.", "Energies are from the Fermi level, and states are counted down to −12 eV, or −17 for Ba 5p, In 5s and Sb 5s. A shell may have gaps between its marks, so its centre is a mean and needn't be a level. Weight in a distant band can pull a mark far out, and the centre too.", "Densities of states are of both spins, and are converged to about 5%, except beside narrow peaks and in dips. Those at the Fermi level are averaged over about 0.1 eV, so beside a steep edge they take in its tail.", "The rest of the states lies in shells that aren't named, such as most elements' outer s, or in no orbital, as between the atoms. Most metals' empty p shells aren't projected on, so their neighbours' counts and shares take in part of that weight.", "The empty d shell of Ba is projected on for the shares, and not for the counts.", "The d shell of Ba is wide enough to take in part of the neighbours' states, so its weight at the Fermi level can be too high.", "These states are calculated without spin–orbit coupling, which would split Ba 5p, In 5p and Sb 5p."], "caution": "The crystal's structure or ground state is in some doubt; see the notes after the results.", "structure": {"cell": {"a": 5.403, "b": 26.563, "c": 5.582}, "sites": [["Ba", "2a", 0, 0, 0], ["Ba", "4i", 0, 0.2013, 0], ["Ba", "4i", 0, 0.4041, 0], ["Ba", "4j", 0, 0.1098, 0.5], ["In", "4j", 0, 0.2888, 0.5], ["Sb", "2c", 0.5, 0, 0.5], ["N", "4i", 0, 0.1048, 0]], "relaxed_in": "r²SCAN+rVV10", "starting_structure": "a calculated one, made by putting other elements into a structure from the Materials Project or the Crystallography Open Database and relaxing it with the learned potential PET-OMat"}, "values": {"filled_shells": {"Ba 5p": {"electrons_per_atom": 6.0, "centre_eV": -13.77, "lower_mark_eV": -14.6, "upper_mark_eV": -12.8}, "In 5s": {"electrons_per_atom": 1.5, "centre_eV": -4.81, "lower_mark_eV": -5.8, "upper_mark_eV": -3.4}, "In 5p": {"electrons_per_atom": 2.8, "centre_eV": -0.78, "lower_mark_eV": -2.8, "upper_mark_eV": -0.2}, "Sb 5s": {"electrons_per_atom": 1.8, "centre_eV": -8.71, "lower_mark_eV": -8.8, "upper_mark_eV": -8.7}, "Sb 5p": {"electrons_per_atom": 4.8, "centre_eV": -1.96, "lower_mark_eV": -2.4, "upper_mark_eV": -1.5}, "N 2p": {"electrons_per_atom": 4.8, "centre_eV": -1.5, "lower_mark_eV": -2.3, "upper_mark_eV": -0.7}}, "states_at_the_fermi_level_per_eV_per_atom": 0.31, "mean_states_per_eV_per_atom_in_ranges_from_the_fermi_level": {"−1.5 to 0 eV": 0.71, "−0.3 to 0 eV": 0.36, "0 to 0.3 eV": 0.26, "0 to 1.5 eV": 0.42}, "shares_at_the_fermi_level_percent": {"Ba 5d": 48, "In 5p": 38, "N 2p": 4, "Sb 5p": 1, "the rest": 8}, "states_at_the_fermi_level_per_eV_per_atom_of_its_element": {"Ba 5d": 0.26, "In 5s": 0.005, "In 5p": 0.72, "Sb 5s": 0.004, "Sb 5p": 0.036, "N 2p": 0.077}}, "ground_state": {"method": "r²SCAN+rVV10", "program": "our DFT code", "energy_above_hull_meV_per_atom": 38, "magnetic_order": "ferromagnetic", "kind_of_order_is_decided_in_this_method": false}, "notes_on_the_results": {"notes": ["Within 1.5 eV of the Fermi level the density of states, per eV and atom and averaged over about 0.1 eV, is highest (0.97) at −0.90 eV. It stays above half of that from −2.48 to −0.33 eV, which reaches beyond those 1.5 eV. Within 1.5 eV of the Fermi level it is lowest (0.13) at +0.40 eV.", "The remaining notes are on the crystal's structure and ground state.", "The magnetic order is undecided, since a rougher run with opposed spins, which are slight within the atomic spheres, ended near or below parallel spins and wasn't followed up. DFT often gives a metal weak moments that the real one lacks, so this one's may not be real."]}, "run_times": {"this_property": ["Our DFT code, r²SCAN+rVV10 single point with density of states, 2 runs (12 atoms, 7×7×7 k-mesh, 2,028-point k-mesh for the density of states, spin-polarised): 3.2 to 3.7 min each on 16 vCPUs (AMD EPYC).", "Of these, the runs added for the analysis of the shells (methods run: r²SCAN+rVV10) used 52 vCPU-minutes.", "Of these, the runs added for the analysis of the Fermi level (methods run: r²SCAN+rVV10) used 59 vCPU-minutes.", "A calculation may also rest on runs that weren't added for it."]}}